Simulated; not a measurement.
{"formula": "CePt2", "space_group": "Fd-3m", "property": "a calculation that gave no result", "of": "relaxed structure and ground state", "method": {"name": "vdW-DF-cx", "program": "VASP 6.6.1", "in_general": "The crystal is relaxed with density functional theory in VASP, a plane-wave PAW code, using vdW-DF-cx, a nonlocal van der Waals functional, with spin. DFT starts from a learned potential's guess (PET-MAD or PET-OMat) where that lies near the starting structure, and from the starting structure too where the guess goes far. A few collinear magnetic orders are tried wherever a moment survives, and the relaxation keeps the starting symmetry unless such an order lowers it. All this is at 0 K, for perfectly ordered crystals, without zero-point energy, spin–orbit coupling or a Hubbard U. VASP gives the energies, forces and stresses, and our own optimiser moves the atoms and the cell, with the stress corrected for the finite cutoff."}, "notes": ["Its times may leave out other runs that it had begun."], "structure": {"relaxed_in": null, "starting_structure": "a calculated one from the Materials Project", "before_relaxation": {"space_group": "Fd-3m", "origin_choice": 2, "cell": {"a": 7.762}, "sites": [["Ce", "8a", 0.125, 0.125, 0.125], ["Pt", "16d", 0.5, 0.5, 0.5]]}}, "notes_on_the_results": {"notes": ["The electrons settled in another state when the bands were calculated."]}, "run_times": {"this_calculation": ["VASP, vdW-DF-cx single point, 11 runs: from 1.7 min (6 atoms, 4×4×4 k-mesh, spin-polarised, light settings) to 46 min (12 atoms, 108 k-points, spin-polarised, light settings) on 16 vCPUs, summing to 2.0 h.", "The learned potential PET-OMat, finite-difference Hessian to precondition DFT's relaxation, 3 runs: from 9 s (12 atoms) to 11 s (6 atoms) on 4 vCPUs (AMD EPYC), summing to 30 s.", "VASP, vdW-DF-cx relaxation, 3 runs: from 5.2 min (6 atoms, 6×6×6 k-mesh, 5 steps) to 1.8 h (12 atoms, 256 k-points, spin-polarised, 6 steps) on 16 vCPUs, summing to 2.3 h.", "VASP, vdW-DF-cx single point with band energies, 2 runs (12 atoms, 256 k-points, bands at 68 k-points, spin-polarised): 26 to 63 min each on 16 vCPUs (AMD EPYC).", "Together these used 93 vCPU-hours."]}}